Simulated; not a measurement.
{"formula": "InCrSbO6", "space_group": "P4_2nm", "property": "electronic permittivity and Born charges", "method": {"name": "HSE06 perturbation theory, with the ions held, on the structure from r²SCAN+U (U = 1 eV on Cr), in its magnetic order", "program": "dft", "known_error": "In our tests of HSE06 on 15 magnetic insulators, beside four in which it gave no value or didn't finish, the electronic permittivity was typically 6% from the measured one, and no crystal's mean error was much over 10%, except in two compounds of Eu, whose values were 20 and 51% too high."}, "notes": ["The indices and the reflectance, at normal incidence, hold well below the gap and above the vibrations, and the polarisability is by Clausius and Mossotti's relation. A single permittivity is a mean over directions, and the single index and the reflectance follow from the mean electronic permittivity. The principal indices are listed lowest first, and the birefringence is their spread.", "Tensors have x along a and y in the plane of a and b, and a Born tensor is that of the atom at its site's listed position, with a row for each direction of the field. An element's sites are numbered in the structure's order.", "The structure's stability wasn't tested in HSE06.", "The values leave out spin–orbit coupling.", "The remaining notes are on the crystal's structure and ground state.", "r²SCAN+U can choose the wrong magnetic order, or give one to a crystal that really has none."], "caution": "Some of these results are doubtful; see the notes after them.", "structure": {"cell": {"a": 4.653, "c": 9.362}, "sites": [["In", "2a", 0, 0, 0], ["Cr", "2a", 0, 0, 0.3316], ["Sb", "2a", 0, 0, 0.6652], ["O", "4c", 0.1813, 0.1813, 0.4949], ["O", "4c", 0.2006, 0.2006, 0.179], ["O", "4c", 0.2103, 0.2103, 0.8221]], "relaxed_in": "r²SCAN+U (U = 1 eV on Cr)", "starting_structure": "a calculated one from the Alexandria database"}, "values": {"electronic_permittivity": 5.25, "refractive_index": 2.29, "principal_refractive_indices": [2.281, 2.281, 2.309], "birefringence": 0.027, "reflectance_below_the_gap": 0.154, "electronic_polarisability_Å3_per_formula_unit": 14.2, "electronic_permittivity_tensor": [[5.2, 0, 0], [0, 5.2, 0], [0, 0, 5.33]], "born_charges_e": [{"site": "In", "mean": 3.7, "tensor": [[3.65, -0.12, 0], [-0.12, 3.65, 0], [0, 0, 3.8]]}, {"site": "Cr", "mean": 5.43, "tensor": [[5.44, -1.35, 0], [-1.35, 5.44, 0], [0, 0, 5.39]]}, {"site": "Sb", "mean": 5.69, "tensor": [[5.68, -0.17, 0], [-0.17, 5.68, 0], [0, 0, 5.72]]}, {"site": "O1", "mean": -2.28, "tensor": [[-1.89, -0.53, -0.35], [-0.53, -1.89, -0.35], [-0.44, -0.44, -3.04]]}, {"site": "O2", "mean": -2.47, "tensor": [[-2.41, -0.94, 0.62], [-0.94, -2.41, 0.62], [0.58, 0.58, -2.59]]}, {"site": "O3", "mean": -2.66, "tensor": [[-3.09, -1.77, -0.33], [-1.77, -3.09, -0.33], [-0.22, -0.22, -1.82]]}]}, "ground_state": {"method": "r²SCAN+U", "program": "dft", "energy_above_hull_meV_per_atom": 69, "magnetic_order": "ferromagnetic"}, "notes_on_the_results": {"notes": ["Where the gap without exact exchange is narrow or closed, as it is here, HSE06's electronic permittivity can be far off.", "The remaining notes are on the crystal's structure and ground state.", "In our tests on oxides of tetravalent or pentavalent Cr, so narrow a gap in r²SCAN with a U was typically a quarter of HSE06's. So it may be several times too narrow, though the only one that we could set against measurement was too wide."]}, "run_times": {"this_property": ["HSE06 single point (18 atoms, 75 k-points, spin-polarised): 3.2 min on 16 vCPUs (AMD EPYC).", "HSE06 DFPT permittivity and Born charges with their ground state (18 atoms, 75 k-points, further k-points of its own for the field's response, spin-polarised): 4.8 min on 32 vCPUs (AMD EPYC).", "Together these used 3.4 vCPU-hours."]}}